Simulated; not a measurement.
{"formula": "C18H20N2", "space_group": "P2_1/c", "property": "band gap", "method": {"name": "HSE06, without phonons or spin–orbit coupling, but for the values that name the coupling", "program": "dft", "known_error": "In our tests on crystals of molecules or rare-gas atoms, HSE06's gap was 2 to 4.6 eV narrower than our G₀W₀'s and 3.8 narrower than one measured band gap, though 0.3 above one edge of absorption."}, "notes": ["HSE06's band edges were sought on its k-mesh, at points where the ground state's bands lie at or near their edges, and where its own levels pointed to a narrower gap. So a place that symmetry doesn't fix is usually taken from those bands, and is only rough.", "Coordinates of k are in the reciprocal axes of the conventional cell."], "structure": {"cell": {"a": 5.337, "b": 13.96, "c": 9.527, "beta": 105.42}, "sites": [["C", "4e", 0.0043, 0.1133, 0.1165], ["C", "4e", 0.0771, 0.0399, 0.2334], ["C", "4e", 0.1175, 0.0378, 0.7664], ["C", "4e", 0.1127, 0.2448, 0.4981], ["C", "4e", 0.1363, 0.7436, 0.0967], ["C", "4e", 0.1816, 0.1847, 0.1038], ["C", "4e", 0.2433, 0.6147, 0.4809], ["C", "4e", 0.3134, 0.6858, 0.5862], ["C", "4e", 0.3781, 0.5185, 0.9456], ["H", "4e", 0.0466, 0.0899, 0.6802], ["H", "4e", 0.1621, 0.0758, 0.8704], ["H", "4e", 0.1909, 0.688, 0.1785], ["H", "4e", 0.2526, 0.191, 0.4869], ["H", "4e", 0.2266, 0.5306, 1.0022], ["H", "4e", 0.3001, 0.0072, 0.7549], ["H", "4e", 0.3741, 0.1829, 0.1783], ["H", "4e", 0.3853, 0.561, 0.4733], ["H", "4e", 0.4184, 0.5891, 0.9053], ["H", "4e", 0.5078, 0.6863, 0.6591], ["N", "4e", 0.2983, 0.0488, 0.3264]], "relaxed_in": "r²SCAN+rVV10", "starting_structure": "a measured one from the Crystallography Open Database"}, "values": {"band_gap_eV": 4.31, "gap_type": "indirect, but nearly direct", "valence_top_at": "near k = (0.14, 0, −0.13)", "conduction_bottom_at": "near k = (0.46, 0, −0.29)", "least_direct_gap_eV": 4.34, "least_direct_gap_at": "near k = (0.41, 0, −0.22)", "band_gap_with_spin_orbit_eV": 4.31}, "ground_state": {"method": "r²SCAN+rVV10", "program": "dft", "energy_above_hull_meV_per_atom": 158, "band_gap_eV": 3.4, "magnetic_order": "none"}, "notes_on_the_results": {"notes": ["Spin–orbit coupling doesn't change the gap in r²SCAN on this structure, and so is taken not to change HSE06's.", "The remaining notes are on the crystal's structure and ground state.", "Its volume ends 6% smaller than in the measured structure from which it began. The calculation leaves out thermal and zero-point expansion."]}, "run_times": {"this_property": ["HSE06 single point with band energies (80 atoms, 8 k-points, bands at 7 k-points): 35 s on 32 vCPUs (Intel Xeon).", "r²SCAN single point, 2 runs (80 atoms): 11 s (56 k-points) and 18 s (16 k-points) on 16 vCPUs.", "r²SCAN single point with band energies, 3 runs (80 atoms, 16 k-points): from 11 s (bands at 28 k-points) to 46 s (bands at 93 k-points) on 16 vCPUs, summing to 71 s.", "r²SCAN+SOC single point with band energies (80 atoms, 16 k-points, with a search for the band edges over many further k-points): 42 s on 16 vCPUs (Intel Xeon).", "Together these used 57 vCPU-minutes.", "Of these, the runs added for a study of the band edges with spin–orbit coupling (methods run: r²SCAN, r²SCAN+SOC) used 38 vCPU-minutes.", "A calculation may also rest on runs that weren't added for it."]}}